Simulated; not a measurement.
{"molecule": "FeCp", "what": "The cross section and rate for the ionisation of (cyclopentadienyl)iron by electrons, with its polarisability, in the gas", "formula": "C5H5Fe", "ligands": {"Cp": "cyclopentadienyl"}, "about": "Each species is calculated as one molecule in vacuum, in its lowest form found. Molecules are chosen to fill series, and some have never been made.", "series": ["The ions of MCp, in the gas", "The ions of FeX, in the gas", "The ions of FeCp(CO)ₙ, in the gas"], "method": {"structure": "The lowest form found of the neutral, a sextet, from starts that the learned potential OrbMol-v2 proposed. It was relaxed in ωB97X-D3(BJ), in PySCF.", "cross_section": "The binary-encounter-Bethe (BEB) model of Kim and Rudd (Phys. Rev. A 50, 3954), a formula with no fitted constant, on the binding and kinetic energies of Hartree–Fock orbitals from PySCF 2.15.1. Those are in def2-TZVP. The level with the largest share (99%) of the orbital that ωB97X-D3(BJ)'s ion lacks is moved to ωB97M-V's vertical ionisation energy, as is any that lies above that, and the others keep Hartree–Fock's energies, which are often too deep. The rates depend strongly on those levels, so they're rougher than the peak. It's the total over all the ions that a collision gives, but leaves out excitation followed by autoionisation. Orbitals of like energies are listed together. Atoms beyond Ne have that basis uncontracted, and SBKJC core potentials, after Huo and Kim (Chem. Phys. Lett. 319, 576). Ionisation from those cores is left out.", "on_G₀W₀'s_levels": "The same sum, on ωB97X-D3(BJ)'s orbitals in that basis, with their binding energies from PySCF's G₀W₀ (density-fitted, by analytic continuation), and with no level moved. Each estimates a band of the photoelectron spectrum, without spin–orbit coupling, though beyond about 20 eV a real band often breaks up into satellites. Levels that DFT puts deeper than 40 eV only keep DFT's energies, and are marked so. A level's make-up is Löwdin's, in the free atoms' orbitals. Each spin has levels of its own, which only roughly stand for the ion's multiplets.", "dipole_and_polarisability": "ωB97M-V without its VV10 term, in PySCF, with all electrons in x2c-TZVPPall and diffuse functions. The polarisability is the electronic part alone, from the dipole in small static fields."}, "checks_against_measurements": ["On 1 measured peak cross section of a transition metal's compound, BEB on Hartree–Fock's levels is off by 0.30 Å² (2.0%), but that is too few to judge. BEB on G₀W₀'s levels is off by 9.7%.", "The rates, and the cross sections away from the peak, aren't checked.", "On 23 measured first photoelectron bands of transition metals' compounds (mostly closed shells), G₀W₀ is off by a mean of 0.25 eV (2.6%) and at most 0.7 eV, which passes the limit of 5% that was set beforehand. Their deeper levels aren't checked.", "On 16 measured polarisabilities (of hydrides, halides, three metallocenes and OsO4), ωB97M-V is off by a mean of 0.31 Å³ (3.6%), which passes the limit of 6% that was set beforehand, as do its trends. It had no case like this one, so this counts as unchecked."], "doubts": ["Some of these results are doubtful; see the notes after them."], "vertical_ionisation_energy_eV": {"ωB97M-V": 6.65, "PBE0-D3(BJ)": 6.78, "r²SCAN-D4": 6.86, "B2GP-PLYP-D3(BJ)": 6.83, "CCSD(T)": 6.93}, "Hartree–Fock_orbitals_[binding_eV,kinetic_eV,electrons]": [[7.1, 12.9, 1, "moved to the ionisation energy"], [8.7, 33.6, 2], [9.2, 30.5, 2], [12.2, 178.3, 1], [14.4, 37.7, 4], [15.0, 25.6, 1], [15.1, 39.5, 2], [15.2, 32.2, 2], [15.2, 34.5, 1], [16.4, 190.2, 1], [17.7, 192.1, 1], [18.4, 147.8, 1], [18.7, 188.9, 2], [19.4, 26.1, 1], [19.9, 72.5, 1], [20.3, 37.3, 4], [26.3, 41.9, 4], [32.2, 38.0, 2], [67.3, 102.5, 1], [69.0, 102.9, 2], [80.4, 105.2, 2], [82.6, 105.9, 1], [110.0, 55.8, 1], [120.7, 56.9, 1], [305.7, 435.9, 10]], "BEB_cross_section_Å²": {"8 eV": 0.405, "10 eV": 1.32, "12 eV": 2.45, "15 eV": 3.86, "20 eV": 6.59, "30 eV": 10.5, "50 eV": 13.7, "70 eV": 14.3, "100 eV": 13.8, "200 eV": 11.1, "500 eV": 6.66, "1000 eV": 4.1}, "its_peak": {"eV": 71, "Å²": 14.3}, "BEB_rate_coefficient_for_Maxwellian_electrons_m³_per_s": {"kT = 2 eV": {"value": 1.5e-15, "with_the_methods'_highest_and_lowest_ionisation_energies": [1.3e-15, 1.5e-15]}, "kT = 3 eV": {"value": 6.9e-15, "with_the_methods'_highest_and_lowest_ionisation_energies": [6.4e-15, 6.9e-15]}, "kT = 5 eV": {"value": 3e-14, "with_the_methods'_highest_and_lowest_ionisation_energies": [2.8e-14, 3e-14]}, "kT = 10 eV": {"value": 1.2e-13, "with_the_methods'_highest_and_lowest_ionisation_energies": [1.2e-13, 1.2e-13]}}, "on_G₀W₀'s_levels": {"G₀W₀_levels_[binding_eV,kinetic_eV,electrons,make-up]": [[6.9, 14.6, 1, "85% Fe 4s"], [8.5, 176.9, 1, "97% Fe 3d"], [8.7, 47.6, 2, "91% C 2p"], [9.2, 40.6, 2, "87% C 2p"], [11.4, 188.7, 1, "97% Fe 3d"], [12.4, 174.5, 1, "85% Fe 3d"], [13.0, 123.5, 3, "52% Fe 3d, 36% C 2p"], [13.2, 85.3, 1, "55% C 2p, 29% Fe 3d"], [13.3, 37.4, 2, "78% C 2p"], [13.4, 59.3, 1, "65% C 2p"], [13.7, 26.2, 1, "90% C 2p"], [14.0, 35.6, 2, "70% C 2p, 26% H 1s"], [14.1, 49.1, 1, "75% C 2p"], [14.1, 93.7, 2, "42% C 2p, 40% Fe 3d"], [17.8, 26.6, 1, "56% C 2p, 30% H 1s"], [17.9, 29.6, 1, "54% C 2p, 29% H 1s"], [18.2, 37.0, 4, "48% C 2p, 25% C 2s"], [22.7, 42.4, 4, "55% C 2s, 30% C 2p"], [27.2, 38.7, 2, "63% C 2s, 25% C 2p"], [61.6, 102.8, 3, "100% Fe 3p", "DFT's"], [66.6, 104.5, 2, "100% Fe 3p", "DFT's"], [68.2, 105.0, 1, "100% Fe 3p", "DFT's"], [97.1, 55.7, 1, "99% Fe 3s", "DFT's"], [102.3, 56.5, 1, "99% Fe 3s", "DFT's"], [279.8, 435.4, 10, "99% C 1s", "DFT's"]], "BEB_cross_section_Å²": {"8 eV": 0.279, "10 eV": 1.11, "12 eV": 2.13, "15 eV": 3.82, "20 eV": 6.87, "30 eV": 11.3, "50 eV": 14.8, "70 eV": 15.6, "100 eV": 15.2, "200 eV": 12.4, "500 eV": 7.58, "1000 eV": 4.68}, "its_peak": {"eV": 75, "Å²": 15.6}, "BEB_rate_coefficient_for_Maxwellian_electrons_m³_per_s": {"kT = 2 eV": 1.2e-15, "kT = 3 eV": 6.4e-15, "kT = 5 eV": 3e-14, "kT = 10 eV": 1.2e-13}, "agreement": "Its first level, at 6.91 eV, is 4% above ωB97M-V's vertical ionisation energy. Its peak is 9% above that on Hartree–Fock's levels, and its rate at kT = 3 eV is 8% below theirs."}, "in_ωB97M-V": {"dipole_moment_D": 0.73, "mean_polarisability_Å³": 13.8}, "atoms_in_ωB97X-D3(BJ)_Å": "Fe 0.000 0.000 0.000; C -1.311 -1.787 -0.742; C -1.356 -0.753 -1.707; C -1.946 0.387 -1.101; C -2.261 0.052 0.243; C -1.867 -1.292 0.461; H -0.898 -2.775 -0.890; H -0.995 -0.817 -2.723; H -2.126 1.339 -1.579; H -2.722 0.706 0.969; H -1.959 -1.838 1.389", "notes_on_the_results": {"doubts": ["The quartet of FeCp lies too close to its sextet to be sure of its spin."]}, "run_times": ["ωB97X-D3(BJ) relaxations of a neutral species, with its vibrations, and its single points in four functionals and with spin–orbit coupling, and its ions at that structure, its Hartree–Fock orbitals and its dipole in small fields, in PySCF (11 atoms): 1,977 s on 8 vCPUs (AMD EPYC).", "ωB97X-D3(BJ) single points of a neutral and its cation, with the neutral's Hartree–Fock orbitals and G0W0 levels, in PySCF (11 atoms): 110 s on 4 vCPUs (AMD EPYC)."]}